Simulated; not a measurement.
{"formula": "Cd5(BO3)3Cl", "space_group": "Cm", "property": "second-order optical susceptibility", "method": {"name": "r²SCAN perturbation theory to third order, for the electrons at low frequency with the ions held", "program": "The DFT code, with our own scripts for the figures over directions", "known_error": "In our tests on 17 crystals with gaps over 1.5 eV in r²SCAN, a main entry was typically 15% from the one measured with infrared light and at worst 3 times it, in NaNO₂, and small entries were far rougher."}, "notes": ["The response has local fields but no excitons, and keeps r²SCAN's own gap, which is about 2.4 eV on its k-mesh, though a mesh can miss the band edges.", "d is half of χ⁽²⁾, in Voigt's notation with x along a, y along b and z normal to both. Symmetry, and Kleinman's at low frequency, gives the entries that aren't listed, and all change sign in the inverted crystal.", "A powder's d is Kurtz and Perry's root mean square over orientations, which ignores phase matching. The largest d is a size, without its sign.", "Miller's ratio is the powder's d over the cube of the mean linear susceptibility.", "The remaining notes are on the crystal's structure and ground state.", "The gap of an oxide of Zn, Cd, In or tetravalent Sn in r²SCAN is often half the real one."], "structure": {"cell": {"a": 8.208, "b": 16.065, "c": 3.487, "beta": 99.17}, "sites": [["Cd", "2a", 0, 0, 0], ["Cd", "4b", 0.0722, 0.3716, 0.2532], ["Cd", "4b", 0.1982, 0.1755, 0.6018], ["B", "2a", 0.332, 0, 0.6603], ["B", "4b", 0.3796, 0.3012, 0.0217], ["O", "2a", 0.1619, 0, 0.564], ["O", "4b", 0.0181, 0.1479, 0.0365], ["O", "4b", 0.2271, 0.3202, 0.8112], ["O", "4b", 0.3892, 0.2278, 0.2287], ["O", "4b", 0.4101, 0.076, 0.7047], ["Cl", "2a", 0.7615, 0, 0.3975]], "relaxed_in": "r²SCAN", "starting_structure": "a measured one from the Crystallography Open Database"}, "values": {"powder_d_pm_per_V": 2.31, "largest_d_with_pump_and_harmonic_polarised_alike_pm_per_V": 4.03, "light_polarised_for_that_d": "at θ = 50° from z and φ = 0° from x", "d_pm_per_V": {"d12": 2.53, "d11": -1.92, "d32": 1.68, "d13": -1.53, "d31": -1.36, "d33": -0.67}, "refractive_indices_for_light_polarised": {"at θ = 20° from z and φ = 180° from x": 1.843, "along b": 1.897, "at θ = 70° from z and φ = 0° from x": 1.932}, "miller_ratio_pm_per_V": 0.135}, "ground_state": {"method": "r²SCAN", "program": "dft", "energy_above_hull_meV_per_atom": 4, "magnetic_order": "none"}, "run_times": {"this_property": ["r²SCAN DFPT Raman tensors and χ⁽²⁾ with their ground state (18 atoms, 63 k-points, further k-points of its own for the field's response): 3.4 min on 16 vCPUs (AMD EPYC)."]}}